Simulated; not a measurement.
{"formula": "BaPdZnGa", "space_group": "R3m", "property": "relaxed structure and formation energy", "method": {"name": "r²SCAN", "program": "dft", "known_error": "On alloys and other crystals with few anions or none in our tests, it missed measured formation enthalpies by 0.05 eV per atom and volumes by 1.5% on average. Its competing phases and elements may have used any of our builds. Put on one zero, their energies agreed within 0.13 meV per atom in nine of ten, but about one magnetic run in fifty ended in another state."}, "notes": ["A learned potential took the relaxation's first steps, and DFT finished it. No distortion of lower symmetry was looked for, except any that an order of spins or orbitals brings, so the crystal may be unstable against one.", "The hull is built from a list of measured and predicted phases of these elements, in the same method. Most of those were relaxed by a learned potential and then loosely by DFT, which in a few left the potential's cell as it was.", "In our tests the cohesive energies of 22 transition metals missed by 0.4 eV per atom on average, and a compound carries its elements' errors in proportion.", "The states at the Fermi level are averaged over about 0.1 eV.", "Our list of phases has no other structure of this formula, so none was compared."], "values": {"formation_energy_eV_per_atom": -0.544, "energy_above_hull_meV_per_atom": 40, "cohesive_energy_eV_per_atom": 3.16, "band_gap_eV": 0.0, "states_at_fermi_level_per_eV_per_atom": 0.46, "unenhanced_sommerfeld_coefficient_mJ_per_K2_per_mol_of_atoms": 1.09, "density_g_per_cm3": 6.4, "volume_Å3_per_atom": 24.58, "magnetic_order": "none", "dimensions_of_bonding": 3, "is_polar": true, "nearest_neighbours_Å": {"Pd–Ga": 2.56, "Zn–Ga": 2.64, "Ba–Pd": 3.25}, "neighbours": {"Ba": "4 Pd (1 at 3.25 and 3 at 3.60 Å), 4 Zn (1 at 3.26 and 3 at 3.59 Å) and 3 Ga at 3.65 Å", "Pd": "3 Ga at 2.56 Å, 3 Zn at 2.66 Å and 4 Ba (1 at 3.25 and 3 at 3.60 Å)", "Zn": "3 Ga at 2.64 Å, 3 Pd at 2.66 Å and 4 Ba (1 at 3.26 and 3 at 3.59 Å)", "Ga": "3 Pd at 2.56 Å, 3 Zn at 2.64 Å and 3 Ba at 3.65 Å"}, "lowest_mixture_of_other_formulas": [{"formula": "BaPd2Zn3", "space_group": "Cmcm", "share_of_atoms": 0.5, "formation_energy_eV_per_atom": -0.529, "structure_is_from": "OQMD"}, {"formula": "BaGa2", "space_group": "P6/mmm", "share_of_atoms": 0.25, "formation_energy_eV_per_atom": -0.577, "structure_is_from": "the Materials Project"}, {"formula": "BaPdGa", "space_group": "P2_13", "share_of_atoms": 0.25, "formation_energy_eV_per_atom": -0.705, "structure_is_from": "Alexandria"}], "energy_above_that_mixture_meV_per_atom": 40}, "structure": {"cell": {"a": 4.433, "c": 17.339}, "sites": [["Ba", "3a", 0, 0, 0], ["Pd", "3a", 0, 0, 0.1873], ["Zn", "3a", 0, 0, 0.8119], ["Ga", "3a", 0, 0, 0.5166]], "relaxed_in": "r²SCAN", "before_relaxation": {"source": "a calculated one from the Alexandria database", "space_group": "R3m", "cell": {"a": 4.479, "c": 17.446}, "sites": [["Ba", "3a", 0, 0, 0], ["Pd", "3a", 0, 0, 0.1888], ["Zn", "3a", 0, 0, 0.8098], ["Ga", "3a", 0, 0, 0.5201]]}}, "notes_on_the_results": {"notes": ["The formation energy is relative to bcc Ba, fcc Pd (ferromagnetic in r²SCAN, unlike the real metal; the moments lower that metal by about 10 meV per Pd atom), hcp Zn and α-Ga.", "No lower state came from starting with parallel spins."]}, "run_times": {"relaxation_and_ground_state": ["The learned potential PET-MAD, first guess at the structure, which DFT may not use (4 atoms): 13 s on 4 vCPUs (AMD EPYC).", "r²SCAN single point, 4 runs (4 atoms): from 7 s (320 k-points, light settings) to 13 s (320 k-points, spin-polarised, light settings) on 4 vCPUs (AMD EPYC), summing to 43 s.", "r²SCAN relaxation (4 atoms, 500 k-points, 6 steps): 16 s on 4 vCPUs (AMD EPYC).", "r²SCAN relaxation (4 atoms, 2,560 k-points, 6 steps): 20 s on 16 vCPUs (AMD EPYC).", "r²SCAN single point with band energies (4 atoms, 500 k-points, bands at 264 k-points): 15 s on 4 vCPUs (AMD EPYC).", "Together these used 11 vCPU-minutes."]}}